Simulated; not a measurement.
{"formula": "FePS3", "space_group": "P-1", "property": "the optical frequencies, with the atoms that move in each", "method": {"name": "lattice dynamics at Γ, starting from the crystal as relaxed in RPBE", "program": "our DFT code", "run_in": "RPBE", "as_run": ["Our DFT code calculated the vibrations at Γ by perturbation theory in RPBE, for the relaxed crystal, in its magnetic order."], "in_general": "The harmonic frequencies at the zone centre of the primitive cell are calculated in the ground state's own method and magnetic order, for a metal or an insulator. They leave out the longitudinal shift, anharmonicity and the rest of the zone, so they can't show that a crystal is stable. Against 15 or more crystals' measurements, r²SCAN's and HSE06's highest frequency was typically 2 or 3% off, more if soft. Our DFT code gives the force constants, or VASP the forces on displaced atoms, from which our own scripts take them. The scripts impose the crystal's symmetry and the acoustic sum rule, and find the modes."}, "notes": ["Our DFT code calculated the vibrations at Γ by perturbation theory in RPBE, for the relaxed crystal, in its magnetic order."], "caution": "Some of these results are doubtful; see the notes after them.", "structure": {"cell": {"a": 6.011, "b": 6.024, "c": 8.563, "alpha": 73.62, "beta": 83.04, "gamma": 60.49}, "sites": [["Fe", "2i", 0.1309, 0.1279, 0.5], ["P", "2i", 0.4864, 0.461, 0.6343], ["S", "2i", 0.1535, 0.442, 0.6856], ["S", "2i", 0.1829, 0.8973, 0.2918], ["S", "2i", 0.4854, 0.7718, 0.6883]], "relaxed_in": "RPBE", "starting_structure": "a measured one from the Crystallography Open Database"}, "values": {"lowest_optical_vibration_at_Γ_in_cm⁻¹": 59, "highest_vibration_at_Γ_without_the_longitudinal_shift_in_cm⁻¹": 545}, "notes_on_the_results": {"notes": ["Optical vibrations at Γ in cm⁻¹, each with the element that has the largest share of its kinetic energy: 59 (69% S), 80 (54% Fe), 96 (66% S), 120 (65% S), 126 (43% S), 152 (77% Fe), 157 (54% S), 165 (44% Fe), 172 (55% S), 188 (97% S), 199 (96% S), 204 (65% S), 204 (65% S), 218 (59% S), 233 (79% S), 237 (85% S), 242 (88% S), 259 (82% S), 263 (82% S), 271 (72% S), 351 (83% S), 414 (74% S), 510 (67% P), 524 (59% P), 542 (62% P), 544 (61% P), 545 (77% P). In a polar crystal these are the transverse frequencies.", "Each element's frequency in cm⁻¹, if one of its atoms moved in every primitive cell, all in step, with the other atoms held, as a root mean square over sites and directions: Fe 153, P 421 and S 264. The root mean square of all the frequencies at Γ, with the three acoustic ones as zero, is 286 cm⁻¹."], "on_the_method": {"caveats": ["Its layers, chains or molecules are all but unbound in this functional, so its volume probably depends on where the relaxation stopped."]}}, "run_times": {"this_calculation": ["Our DFT code, RPBE DFPT Γ-point phonons with their ground state, 2 runs (20 atoms, spin-polarised): 48 min (72 k-points) and 12 h (300 k-points) on 16 vCPUs (Intel Xeon)."]}}